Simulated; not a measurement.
{"formula": "La4PdPtI2", "space_group": "P2/m", "property": "plasma frequency and Fermi velocity", "method": {"name": "r²SCAN+rVV10", "program": "The DFT code and BoltzTraP2 26.3.1", "known_error": "In our tests on 28 metals, its plasma frequencies missed the measured ones by 13% in the median and were mostly too high, most of all in the magnets Fe and FeSn, at 1.7 and 2.6 times the measured."}, "notes": ["BoltzTraP2 interpolated the bands from 592 irreducible k-points. The sums over the Fermi surface are at 300 K, without spin–orbit coupling. The plasma frequency is Drude's, unscreened. All electrons are taken to have one mean free path λ, which isn't calculated. Correlations that make electrons heavier are left out."], "structure": {"cell": {"a": 7.433, "b": 4.304, "c": 8.528, "beta": 106.87}, "sites": [["La", "2m", 0.2721, 0, 0.8094], ["La", "2n", 0.2337, 0.5, 0.1918], ["Pd", "1a", 0, 0, 0], ["Pt", "1e", 0.5, 0.5, 0], ["I", "1f", 0, 0.5, 0.5], ["I", "1g", 0.5, 0, 0.5]], "relaxed_in": "r²SCAN+rVV10", "starting_structure": "a calculated one from the Alexandria database"}, "values": {"plasma_frequency_eV": 2.52, "rms_fermi_velocity_1e5_m_per_s": 3.04, "resistivity_times_mean_free_path_1e-16_ohm_m2": 25.2, "lowest_plasma_frequency_eV": 0.9, "highest_plasma_frequency_eV": 3.05, "resistivity_times_mean_free_path_along_best_axis_1e-16_ohm_m2": 17.6, "resistivity_times_mean_free_path_along_worst_axis_1e-16_ohm_m2": 144}, "ground_state": {"method": "r²SCAN+rVV10", "program": "dft", "energy_above_hull_meV_per_atom": 1, "magnetic_order": "none"}, "notes_on_the_results": {"notes": ["The plasma frequency is 3.05 eV along b, 3.00 along a and 0.90 normal to the ab plane, with a root mean square of 2.52. On their own k-mesh, these sums have 0.86 states per eV and atom at the Fermi level.", "The resistivity times λ is 17.6 × 10⁻¹⁶ Ω m² along b, 18.0 along a and 144 normal to the ab plane, with a harmonic mean of 25.2."]}, "run_times": {"this_property": ["r²SCAN+rVV10 single point with band energies, 5 runs (8 atoms, 168 k-points): from 14 s (bands at 84 k-points) to 38 s (bands at 592 k-points) on 16 vCPUs (Intel Xeon), summing to 1.9 min.", "BoltzTraP2, band interpolation and Boltzmann transport, 3 runs (8 atoms, 5 bands): from 2 s (84 irreducible k-points) to 3 s (592 irreducible k-points) on 4 vCPUs (AMD EPYC), summing to 7 s.", "Together these used 31 vCPU-minutes."]}}